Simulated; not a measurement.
{"formula": "Cs2HfF6", "space_group": "P-3m1", "property": "the electronic and static permittivities, Born charges and optical vibrations at Γ", "method": {"name": "the dielectric response, starting from the crystal as relaxed in r²SCAN+D3", "program": "our DFT code", "run_in": "r²SCAN+D3", "as_run": ["Our DFT code calculated the response to a field and the vibrations at Γ by perturbation theory in r²SCAN+D3, for the relaxed crystal."], "by_quantity": ["birefringence: r²SCAN+D3, of the electrons alone, at long wavelengths; in size", "refractive index: r²SCAN+D3, of the electrons alone, at long wavelengths"], "in_general": "Perturbation theory gives the electronic permittivity and, except in most magnets, the Born charges. Where it can't take the ground state's functional, another stands in. Harmonic vibrations give the ions' part. Against measurements, r²SCAN's electronic permittivity was typically 5% off (HSE06's 2%), at worst 31% high or 66% low, and the top frequency 3%. Across 120 crystals, r²SCAN's static permittivity was typically 4% off below 20, and 21% above. Our DFT code gives the electrons' response and force constants. A repeat uses VASP. Our own scripts take slopes where runs give only forces or Berry phases, impose symmetry and sum rules, find the modes, and apply Gonze and Lee's formulas."}, "notes": ["Our DFT code calculated the response to a field and the vibrations at Γ by perturbation theory in r²SCAN+D3, for the relaxed crystal."], "structure": {"cell": {"a": 6.351, "c": 4.94}, "sites": [["Cs", "2d", "1/3", "2/3", 0.3013], ["Hf", "1a", 0, 0, 0], ["F", "6i", 0.1521, 0.8479, 0.7763]], "relaxed_in": "r²SCAN+D3", "starting_structure": "a measured one from the Crystallography Open Database"}, "values": {"electronic_permittivity": 2.26, "static_permittivity": 7.0, "refractive_index": 1.503, "birefringence": 0.024, "lowest_optical_vibration_at_Γ_in_cm⁻¹": 60, "highest_vibration_at_Γ_without_the_longitudinal_shift_in_cm⁻¹": 584, "highest_vibration_at_Γ_with_the_longitudinal_shift_in_cm⁻¹": 584}, "notes_on_the_results": {"notes": ["Electronic permittivity ε∞, with the ions held: 2.28 in the plane of a and b and 2.21 along c, with a mean of 2.26. Well below the gap and above the vibrations, the mean gives a refractive index of 1.503, and the birefringence is 0.024, with the lower index for a field along c.", "Born charges in e, as means over directions: Cs +1.37, Hf +4.39, F −1.19 (principal values −1.87, −0.91 and −0.79).", "Static permittivity, with the ions free and the cell held: 6.93 in the plane of a and b and 7.07 along c, with a mean of 6.98. Of the 4.72 that the ions add to the mean, 1.94 comes from the vibration at 84 cm⁻¹ (kinetic energy 52% Cs, 25% Hf and 23% F), 0.88 from that at 71 cm⁻¹ (52% Cs, 31% Hf and 17% F) and 0.76 from that at 199 cm⁻¹ (73% F and 27% Hf). The polar vibrations' mean frequency, weighted by what each adds and taken over inverse squares, is 97 cm⁻¹.", "Optical vibrations at Γ, without the longitudinal shift, in cm⁻¹: 60, 70 (×2), 71*, 78, 82 (×2), 84* (×2), 139* (×2), 158, 161*, 199* (×2), 235 (×2), 246, 466*, 472* (×2), 480 (×2), 584. Those marked * are infrared-active. The lowest one's kinetic energy is 100% Cs, and the highest one's 100% F. With the field that a long polar wave brings, the polar vibrations reach 535 cm⁻¹ at most, so the highest frequency is still the 584 of one that isn't polar."]}, "run_times": {"this_calculation": ["Our DFT code, r²SCAN+D3 DFPT Γ-point phonons, permittivity and Born charges with their ground state (9 atoms, 80 k-points): 1.7 min on 16 vCPUs (Intel Xeon)."]}}